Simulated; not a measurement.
{"fragment": "AlCl3", "formula": "AlCl3", "face": "Ir(111)", "about": "Part of a network of reactions for the thermal atomic layer deposition of Ir on itself. The slab was cut from the crystal at rev-vdW-DF2's lattice (a = 3.859 Å), and is 11.1 Å thick, with its lowest 67% of atoms held. In rev-vdW-DF2's tests of this slab with Cl, CO and an adatom, a finer k-mesh than the energies' moved an energy of adsorption by up to 0.02 eV (1.0%), a wider cell (where the site was the same) by 0.05 eV (2.3%), and more held layers by 0.06 eV (2.9%), where the percentages are of those energies' mean size.", "method": "Plane-wave PAW DFT. rev-vdW-DF2 made the structures and vibrations, from starts that learned potentials proposed, and r²SCAN+rVV10, optB88-vdW and RPBE are single points on those structures. optB88-vdW is close kin to rev-vdW-DF2, so their agreement shows little, and RPBE has no dispersion, so it binds large fragments too weakly. A star marks what is adsorbed. Each fragment is alone in its cell on a clean face, where a film that grows is crowded and rough. Energies are electronic, with no zero-point energy unless they say so. The slab is Ir96, with its lowest 64 atoms held, in a cell of 1.03 nm² by 27.5 Å, with a dipole correction. Its k-mesh is 2×2 shifted for structures and 3×3 shifted for energies, which are extrapolated from a Gaussian smearing of 0.2 eV. Each energy had a search for lower electronic states. rev-vdW-DF2's also tested for a magnet, and the other methods have spin only where it found one. Free molecules and solids were relaxed in rev-vdW-DF2 too, in cells and meshes of their own, and each method has one cutoff for them and the slab. Atoms count as bonded within 1.22 times the sum of their covalent radii plus 0.1 Å, and hollows of different stacking aren't told apart. Wavenumbers are with the slab held still, so by the reduced mass the stretch of a bond to one of its atoms is too low, by up to about half where that atom is much the lighter.", "search": "The learned potential PET-MAD relaxed 112 starts, which were made by bringing the free molecule down onto the face, and as that could put its centre on the slab, 48 more that were docked. It then tried 64 changes to the lowest. Another learned potential relaxed 144 more starts. DFT relaxed 5 of the proposed structures.", "known_errors": ["Against 9 binding energies of H, O and small molecules on Ru, Rh and Ir, derived from measurements, the mean absolute error was 0.33 eV (29% of the mean size) in rev-vdW-DF2, 0.49 (43%) in r²SCAN+rVV10, 0.33 (29%) in optB88-vdW and 0.29 (25%) in RPBE. In rev-vdW-DF2, all of them were too strong. RPBE's error is mostly that of NH₃ and two alkanes, which it binds too weakly or not at all. In rev-vdW-DF2, 7 differences between them of over 0.2 eV (0.61 on average) were 25% off, and 100% had the right sign. So rev-vdW-DF2 missed our pass mark (0.2 eV and 25%, with differences under 50% off and 85% right in sign). Trends between faces are barely tested. No measured case had a halogen, a precursor or a large ligand, or was on Mo or a compound.", "In all 26 whole reactions that were checked against tabulated enthalpies (of metal halides, carbonyls and RuO₄), all four methods put the way from the gaseous precursor to the film too far uphill, by a mean 1.6 to 1.9 eV a molecule (47% to 57% of the mean size). Their spread doesn't show this error, and how it's shared among the steps is unknown.", "A random 75 early fragments were searched again, about three times as hard and from another seed. In rev-vdW-DF2 that found a state over 0.1 eV lower (3% of a mean formation energy) in 6 of them, by at most 0.8 eV. The larger ones among them had had about 50 to 65 starts on PET-MAD, where later ones have 112."], "first_starts_that_became_something_else_on_PET-MAD": {"AlCl2* + Cl*": 1}, "adsorption_energy_eV": {"reaction": "AlCl3(g) → AlCl3*", "rev-vdW-DF2": -2.06, "r²SCAN+rVV10": -2.46, "optB88-vdW": -2.04, "RPBE": -0.84, "range": "1.62 eV, 88% of their mean size (0.42 eV without RPBE)", "signs": "agree"}, "formation_energy_eV": {"reaction": "Al(solid) + 3 HCl(g) → AlCl3* + 1.5 H2(g)", "rev-vdW-DF2": -5.06, "r²SCAN+rVV10": -5.59, "optB88-vdW": -5.32, "RPBE": -3.73, "range": "1.86 eV, 38% of their mean size (0.53 eV without RPBE)", "signs": "agree"}, "desorption": {"about": "Whole, by detailed balance with an ideal gas, assuming that every collision sticks with no barrier, on 15 sites a nm². It may react sooner. The adsorbate's atoms vibrate harmonically on a rigid slab, with imaginary modes and those under 50 cm⁻¹ raised to that, which understates the entropy of what is loosely bound.", "°C": [200, 300, 400], "rev-vdW-DF2_zero_point_change_on_adsorbing_eV": 0.02, "free_energy_of_adsorption_at_10_Pa_eV": {"rev-vdW-DF2": [-0.78, -0.52, -0.27], "r²SCAN+rVV10": [-1.18, -0.93, -0.68], "optB88-vdW": [-0.76, -0.5, -0.25], "RPBE": [0.45, 0.7, 0.95]}, "log10_rate_constant_per_s": {"rev-vdW-DF2": [-4.4, -0.8, 1.7], "r²SCAN+rVV10": [-8.7, -4.3, -1.3], "optB88-vdW": [-4.2, -0.6, 1.9], "RPBE": [8.6, 10.0, 10.9], "range": [17.3, 14.3, 12.2], "range_without_RPBE": [4.5, 3.7, 3.2]}}, "in_rev-vdW-DF2": {"bonded": "Al to 3 Ir; Cl to 1 Ir (×2)", "bonds_to_the_slab_Å": {"Al1–Ir(s)": [2.45, 3.11, 3.12], "Cl3–Ir(s)": [2.47], "Cl4–Ir(s)": [2.47]}, "own_bonds_Å": {"Al1–Cl2": 2.11, "Al1–Cl3": 2.27, "Al1–Cl4": 2.27}, "bader_charge_e": 0.28, "bader_charges_e": {"Al1": 2.27, "Cl2": -0.79, "Cl3": -0.6, "Cl4": -0.6}, "work_function_eV": {"clean": 5.75, "with_it": 6.01}, "d_band_centre_of_the_bonded_atoms_when_clean_eV": -2.13, "largest_move_of_a_slab_atom_Å": 0.09, "wavenumbers_cm-1": "38 55 65 75 122 136 193 202 238 346 349 525", "poses_and_their_eV_above_it_on_the_structures_mesh": [["Al to 3 Ir; Cl to 1 Ir (×2)", 0.0], ["Al to 1 Ir; Cl to 1 Ir (×2)", 0.01], ["Al to 1 Ir; Cl to 1 Ir (×2)", 0.17], ["Al to 3 Ir; Cl to 1 Ir (×2)", 0.49]], "structure_Å": "Al1 0.00 0.00 2.35; Cl2 -1.10 -0.65 4.02; Cl3 2.15 -0.68 2.52; Cl4 0.46 2.21 2.53; Ir(s) 0.67 2.03 0.07; Ir(s) 2.08 -0.41 0.07; Ir(s) -0.72 -0.39 0.05"}, "run_times": ["a search for a fragment's poses with the learned potential PET-MAD (100 atoms): 926 s on 16 vCPUs (Intel Xeon).", "relaxations with a learned potential, and not DFT (100 atoms): 20 s on one shared H100.", "rev-vdW-DF2 relaxation of a slab, 6 runs (96 to 100 atoms): 58 to 299 s each on 16 vCPUs (AMD EPYC, Intel Xeon).", "rev-vdW-DF2 single point on a slab, with a search for lower electronic states, 3 runs (96 to 100 atoms): 30 to 875 s each on 16 vCPUs (AMD EPYC, Intel Xeon).", "r²SCAN+rVV10 single point on a slab, with a search for lower electronic states, 2 runs (96 to 100 atoms): 206 to 338 s each on 16 vCPUs (AMD EPYC, Intel Xeon).", "optB88-vdW single point on a slab, with a search for lower electronic states, 2 runs (96 to 100 atoms): 52 to 282 s each on 16 vCPUs (AMD EPYC).", "RPBE single point on a slab, with a search for lower electronic states, 2 runs (96 to 100 atoms): 39 to 246 s each on 16 vCPUs (AMD EPYC, Intel Xeon).", "rev-vdW-DF2 force constants of an adsorbate by finite differences in the DFT code (100 atoms): 1,110 s on 16 vCPUs (Intel Xeon)."]}